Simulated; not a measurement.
{"formula": "Mg3SeS2", "space_group": "Cc", "property": "electronic permittivity and Born charges", "method": {"name": "HSE06 perturbation theory, with the ions held, on the structure from r²SCAN", "program": "dft", "known_error": "In our tests of HSE06 on 19 crystals without moments, the electronic permittivity was typically 2% from the measured one, and at worst 35% too low."}, "notes": ["Those differ slightly, which adds to the error of any difference between the runs, and can by itself fail a check.", "The indices and the reflectance, at normal incidence, hold well below the gap and above the vibrations, and the polarisability is by Clausius and Mossotti's relation. A single permittivity is a mean over directions, and the single index and the reflectance follow from the mean electronic permittivity. The principal indices are listed lowest first, and the birefringence is their spread.", "Tensors have x along a and y in the plane of a and b, and a Born tensor is that of the atom at its site's listed position, with a row for each direction of the field. An element's sites are numbered in the structure's order.", "The structure's stability wasn't tested in HSE06.", "The remaining notes are on the crystal's structure and ground state.", "The gap in r²SCAN is typically 20 to 30% too narrow, by our tests."], "caution": "Some of these results are doubtful; see the notes after them.", "values": {"electronic_permittivity": 3.89, "refractive_index": 1.97, "principal_refractive_indices": [1.972, 1.972, 1.974], "birefringence": 0.003, "reflectance_below_the_gap": 0.107, "electronic_polarisability_Å3_per_formula_unit": 16.7, "electronic_permittivity_tensor": [[3.89, 0, 0], [0, 3.89, 0], [0, 0, 3.89]], "born_charges_e": [{"site": "Mg1", "mean": 1.91, "tensor": [[1.95, 0.01, 0.02], [0, 1.89, 0], [0.01, 0, 1.9]]}, {"site": "Mg2", "mean": 1.92, "tensor": [[1.91, -0.02, 0], [-0.03, 1.94, 0.01], [0, 0.02, 1.91]]}, {"site": "Mg3", "mean": 1.88, "tensor": [[1.86, -0.02, -0.01], [-0.03, 1.89, 0], [-0.01, 0.02, 1.9]]}, {"site": "Se", "mean": -1.8, "tensor": [[-1.78, 0, 0], [0, -1.8, 0.01], [0, -0.02, -1.81]]}, {"site": "S1", "mean": -1.96, "tensor": [[-1.95, -0.02, 0], [0.01, -1.98, 0.01], [0, -0.02, -1.95]]}, {"site": "S2", "mean": -1.96, "tensor": [[-1.99, -0.02, -0.01], [0.01, -1.94, 0], [-0.01, 0, -1.95]]}]}, "structure": {"cell": {"a": 7.048, "b": 12.214, "c": 7.043, "beta": 109.4}, "sites": [["Mg", "4a", 0, 0.0828, 0], ["Mg", "4a", 0.0153, 0.2435, 0.5009], ["Mg", "4a", 0.0179, 0.4105, 0.013], ["Se", "4a", 0.3858, 0.0851, 0.1286], ["S", "4a", 0.3856, 0.2524, 0.6301], ["S", "4a", 0.3863, 0.4172, 0.1297]], "relaxed_in": "r²SCAN", "starting_structure": "a calculated one from the Alexandria database"}, "ground_state": {"method": "r²SCAN", "program": "dft", "energy_above_hull_meV_per_atom": 27, "magnetic_order": "none"}, "notes_on_the_results": {"notes": ["The field's k-mesh was a little too coarse. So HSE06's response is corrected by two thirds of the change that r²SCAN shows from that mesh to a converged one, since HSE06's electronic permittivity changed by about that share in our tests. Uncorrected, the mean electronic permittivity is 3.79."]}, "run_times": {"this_property": ["HSE06 single point (12 atoms, 8 k-points): 16 s on 16 vCPUs (AMD EPYC).", "HSE06 DFPT permittivity and Born charges with their ground state (12 atoms, 8 k-points): 6.3 min on 16 vCPUs (AMD EPYC).", "r²SCAN DFPT permittivity and Born charges with their ground state (12 atoms, 8 k-points): 84 s on 4 vCPUs (AMD EPYC).", "r²SCAN DFPT permittivity and Born charges with their ground state (12 atoms, 36 k-points, further k-points of its own for the field's response): 53 s on 4 vCPUs (AMD EPYC).", "Together these used 1.9 vCPU-hours."]}}